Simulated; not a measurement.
{"property": "how strain changes a hop's barrier", "host": "bcc Nb", "formula": "Nb", "defect": "Ti on a site of Nb paired with a vacancy of Nb", "symbol": "Ti_Nb–v_Nb", "method": "Plane-wave PAW DFT, in a supercell of 128 sites with 4×4×4 k-points, Methfessel–Paxton smearing of 0.2 eV and the defect's own symmetry, at 0 K and without vibrations, dispersion or spin–orbit coupling. The starts are the lowest form and the highest saddle of the lowest path for long-range travel that a search with elastic bands had found in r²SCAN, without strain and with an older build. That path keeps the vacancy within 4.7 Å of the guest. PBEsol relaxed the atoms to 0.005 eV/Å without strain, and to 0.01 at each strain of the series. The saddle, to twice those forces, came from a minimum-mode search on 2×2×2 k-points that tested its curvature and order once but not its ends, and was mostly followed by relaxations across that mode and our own Newton steps along it. r²SCAN and RPBE each moved the atoms again, without strain. Each method has its own lattice and elastic constants, and its cutoff's middle is 390 eV in PBEsol, 450 eV in r²SCAN and 390 eV in RPBE. Each relaxed cell was searched for lower electronic states of that symmetry. A strained one starts from the unstrained structure and magnetic order, so another form may come lower under strain. Dipoles come from the stress less the perfect supercell's, averaged over the defect's own symmetry.", "known_error": "This kind missed its check against measurements. The main methods missed five measured migration volumes, all small and four of them in metals, by 93% of their mean size on average, and one in its sign. PBEsol came within 15% on average of ten activation volumes of diffusion in Cu, Ag, Au and Al, but those are mostly the vacancy's formation. Five interstitials' anisotropies at rest in bcc metals came within 4% on average, though four were measured only as one range. No compound or saddle's anisotropy was checked. The k-mesh suits the barrier and the migration volume, in which its error mostly cancels, but is coarse for each state's own relaxation volume and dipole. ", "definitions": "Strain and stress are positive in tension. The conventional cell's a lies along x and its b in the plane of x and y, and tensors are listed as xx, yy, zz, yz, xz and xy. The elastic dipole is minus the formation energy's slope in the strain, with the atoms' chemical potentials fixed. The relaxation volume is that energy's slope in the pressure, where 1 Å³ is 6.24 meV/GPa. It's the crystal's change of volume at a fixed number of sites. An atom's listed neighbours are only its nearest, and may leave out bonds that are over about a tenth longer. So these volumes and the series leave out the new site that a vacancy's atom may take elsewhere, which its formation volume and enthalpy would include. The barrier is the saddle's energy over the lowest form's, which needn't lie beside it, and leaves out the defect's formation. The migration dipole is the saddle's less the mean over the lowest form's orientations, and a positive migration volume means that pressure raises the barrier. Under biaxial strain the crystal is a film on the named plane with a free face, and under uniaxial stress a bar along the named direction with free sides, both by linear elasticity. Slopes are for the printed orientation under each equivalent plane or direction. The series takes at each sign the one that lowers the energy most, as if the defect could turn, and does so for the form and the saddle separately, so it gives the easiest copy of this hop, which needn't be enough for long-range travel. The barrier's slopes hold only while a strain splits the lowest form's orientations by less than kT.", "notes": ["PBEsol's C44 for niobium is about half the measured one.", "Another saddle on the path lay within 0.15 eV of this one, and could become the highest under strain.", "Another form lay within 0.15 eV of the lowest, and could fall below it under strain.", "The test that the saddle is of first order didn't settle."], "host_crystal": {"space_group": "Im-3m", "a_b_c_Å": {"PBEsol": [3.271, 3.271, 3.271], "r²SCAN": [3.303, 3.303, 3.303], "RPBE": [3.329, 3.329, 3.329]}, "volume_per_atom_Å3": {"PBEsol": 17.51, "r²SCAN": 18.02, "RPBE": 18.45}, "bulk_modulus_GPa": {"PBEsol": 182, "r²SCAN": 175, "RPBE": 163}, "elastic_constants_in_PBEsol_GPa": {"C11": 265, "C12": 141, "C44": 15}}, "lowest_form": {"structure_in_PBEsol": {"point_group_within_0.04_Å": "3m", "in_words": "One Ti has 10 Nb at 2.83 to 3.04 Å, and lies 0.29 Å from a site of Nb, which in the perfect crystal has 8 neighbours at a mean 2.83 Å. A site of Nb, which in the perfect crystal has 8 neighbours at a mean 2.83 Å, is empty, with 1 Ti at 2.54 Å and 7 Nb at 2.58 to 2.74 Å from its middle.", "nearest_atoms_Å": ["Ti -0.73 -0.73 0.73", "Nb 2.22 2.22 -2.22", "Nb 2.31 -0.84 0.84", "Nb -0.84 2.31 0.84", "Nb -0.84 -0.84 -2.31", "Nb 2.29 -0.89 -2.29", "Nb 2.29 2.29 0.89", "Nb -0.89 2.29 -2.29", "Nb -2.63 0.75 -0.75", "Nb 0.75 0.75 2.63", "Nb 0.75 -2.63 -0.75", "Nb -2.49 -2.49 -0.78", "Nb 0.78 -2.49 2.49", "Nb -2.49 0.78 2.49", "Nb -2.47 -2.47 2.47"]}, "Bader_charges_and_volumes_in_PBEsol": "Ti +0.78 e and 13.5 Å³", "elastic_dipole_eV": {"PBEsol": [-9.9, -9.9, -9.9, 1.0, 1.0, -1.0], "r²SCAN": [-9.6, -9.6, -9.6, 1.4, 1.4, -1.4], "RPBE": [-8.7, -8.7, -8.7, 0.8, 0.8, -0.8]}, "relaxation_volume_Å3": {"PBEsol": -8.7, "r²SCAN": -8.8, "RPBE": -8.6}}, "saddle": {"structure_in_PBEsol": {"point_group_within_0.04_Å": "m", "in_words": "One Ti has 8 Nb at 2.74 to 2.93 Å, and lies 0.15 Å from a site of Nb, which in the perfect crystal has 8 neighbours at a mean 2.83 Å. One Nb lies between the sites, with 5 Nb at 2.77 to 2.85 Å and 1 Ti at 2.80 Å. A site of Nb, which in the perfect crystal has 8 neighbours at a mean 2.83 Å, is empty, with 1 Nb at 2.54 Å, 5 Nb at 2.75 to 2.90 Å and 1 Ti at 2.95 Å from its middle. A site of Nb, which in the perfect crystal has 8 neighbours at a mean 2.83 Å, is empty, with 1 Nb at 2.54 Å and 6 Nb at 2.76 to 2.91 Å from its middle.", "nearest_atoms_Å": ["Ti -1.93 -0.63 0.63", "Nb 0.60 0.20 -0.20", "Nb 2.94 -2.07 2.07", "Nb -1.64 2.49 -2.49", "Nb -3.44 0.98 -0.98", "Nb 3.02 1.08 2.15", "Nb 3.02 -2.15 -1.08", "Nb -0.20 -2.15 2.15", "Nb 1.51 2.58 -2.58", "Nb -1.73 2.55 0.65", "Nb -1.73 -0.65 -2.55", "Nb -0.20 1.04 2.31", "Nb -0.20 -2.31 -1.04", "Nb -3.52 -2.25 2.25", "Nb 1.49 2.73 0.64", "Nb 1.49 -0.64 -2.73", "Nb -3.46 1.05 2.30", "Nb -3.46 -2.30 -1.05", "Nb 3.18 1.06 -1.06"]}, "Bader_charges_and_volumes_in_PBEsol": "Ti +0.70 e and 12.6 Å³; Nb +0.02 e and 20.8 Å³", "elastic_dipole_eV": {"PBEsol": [-9.9, -10.8, -10.8, 2.6, -2.3, 2.3], "r²SCAN": [-9.9, -10.3, -10.3, 2.9, -2.5, 2.5], "RPBE": [-8.3, -9.3, -9.3, 2.4, -2.1, 2.1]}, "relaxation_volume_Å3": {"PBEsol": -9.2, "r²SCAN": -9.3, "RPBE": -8.8}}, "hop": {"largest_moves_between_its_ends": "Nb by (-1.5, 1.5, -1.4) Å", "barrier_eV": {"PBEsol": 0.49, "r²SCAN": 0.49, "RPBE": 0.51}, "migration_dipole_eV": {"PBEsol": [0.0, -0.9, -0.9, 2.6, -2.3, 2.3], "r²SCAN": [-0.3, -0.8, -0.8, 2.9, -2.5, 2.5], "RPBE": [0.4, -0.6, -0.6, 2.4, -2.1, 2.1]}, "migration_volume_Å3": {"PBEsol": -0.5, "r²SCAN": -0.6, "RPBE": -0.3}, "slopes_of_the_barrier": {"meV_per_%_of_biaxial_strain": {"(1 1 0), (1 0 -1)": {"PBEsol": 65, "r²SCAN": 69, "RPBE": 58}, "(1 -1 0), (1 0 1)": {"PBEsol": -52, "r²SCAN": -60, "RPBE": -47}, "(0 1 -1)": {"PBEsol": -70, "r²SCAN": -74, "RPBE": -66}, "(0 1 1)": {"PBEsol": 61, "r²SCAN": 73, "RPBE": 52}}, "meV_per_%_of_strain_under_uniaxial_stress": {"[1 0 0]": {"PBEsol": -6, "r²SCAN": -2, "RPBE": -8}, "[0 1 0], [0 0 1]": {"PBEsol": 6, "r²SCAN": 4, "RPBE": 5}}}, "classical_rates_with_an_assumed_prefactor_of_1e13_per_s": {"at_400_°C": {"log10_of_hops_per_s": {"PBEsol": 9.3, "r²SCAN": 9.4, "RPBE": 9.2}, "factor_at_1_GPa_of_pressure": {"PBEsol": 1.1, "r²SCAN": 1.1, "RPBE": 1.0}, "range_of_the_methods_in_decades": 0.1}}}, "agreement_of_the_methods": "Each of the defect's volumes and slopes has 3 methods. Of the 8 that aren't close to zero, they agree on every sign, and their range is a median 19% of the largest size.", "series_in_PBEsol": {"hydrostatic_pressure": {"volume_change_%": [-1.5, 0.0, 1.5], "pressure_GPa": [2.82, 0.0, -2.65], "lowest_form": {"mean_distance_from_Ti_to_its_10_nearest_Nb_Å": [2.919, 2.937, 2.955], "mean_distance_from_an_empty_site_of_Nb_to_its_neighbours_Å": [2.67, 2.689, 2.71]}, "saddle": {"mean_distance_from_Ti_to_its_8_nearest_Nb_Å": [2.807, 2.823, 2.839], "mean_distance_from_an_empty_site_of_Nb_to_its_neighbours_less_any_that_has_left_its_site_Å": [2.775, 2.793, 2.811]}, "barrier_eV": [0.478, 0.488, 0.496]}, "biaxial_strain_on_(1 1 0)_unless_another_is_named": {"strain_%": [-2.0, -1.0, 0.0, 1.0, 2.0], "stress_GPa": [-2.98, -1.47, 0.0, 1.09, 1.8], "volume_change_per_unit_strain": 0.49, "lowest_form": {"plane": ["(1 -1 0)", "(1 -1 0)", null, "(1 1 0)", "(1 1 0)"], "mean_distance_from_Ti_to_its_10_nearest_Nb_Å": [2.936, 2.939, 2.937, 2.949, 2.954], "mean_distance_from_an_empty_site_of_Nb_to_its_neighbours_Å": [2.673, 2.681, 2.689, 2.695, 2.702]}, "saddle": {"plane": ["(1 1 0)", "(1 1 0)", null, "(0 1 -1)", "(0 1 -1)"], "mean_distance_from_Ti_to_its_8_nearest_Nb_Å": [2.813, 2.818, 2.823, 2.834, 2.843], "mean_distance_from_an_empty_site_of_Nb_to_its_neighbours_less_any_that_has_left_its_site_Å": [2.785, 2.79, 2.793, 2.8, 2.806]}, "barrier_eV": [0.413, 0.447, 0.488, 0.446, 0.43]}, "uniaxial_stress_along_[1 0 0]_unless_another_is_named": {"strain_%": [-1.0, 0.0, 1.0], "stress_GPa": [-1.64, 0.0, 1.69], "volume_change_per_unit_strain": 0.3, "lowest_form": {"mean_distance_from_Ti_to_its_10_nearest_Nb_Å": [2.934, 2.937, 2.942], "mean_distance_from_an_empty_site_of_Nb_to_its_neighbours_Å": [2.685, 2.689, 2.694]}, "saddle": {"direction": ["[0 1 0]", null, "[1 0 0]"], "mean_distance_from_Ti_to_its_8_nearest_Nb_Å": [2.822, 2.823, 2.831], "mean_distance_from_an_empty_site_of_Nb_to_its_neighbours_less_any_that_has_left_its_site_Å": [2.788, 2.793, 2.796]}, "barrier_eV": [0.474, 0.488, 0.474]}}, "run_times": ["PBEsol relaxation and search for lower states of the perfect supercell, in the DFT code (128 atoms): 72 s on 32 vCPUs (AMD EPYC).", "PBEsol relaxation and search for lower states, in the DFT code, 2 runs (127 atoms): 720 to 873 s each on 32 vCPUs (AMD EPYC, Intel Xeon).", "PBEsol relaxations and searches for lower states under strain of the perfect supercell, in the DFT code, 6 runs (128 atoms): 153 to 750 s each on 32 vCPUs (AMD EPYC, AMD EPYC 9755, Intel Xeon).", "PBEsol relaxations and searches for lower states under strain, in the DFT code, 3 runs (127 atoms): 1,217 to 4,558 s each on 32 vCPUs (AMD EPYC, Intel Xeon).", "PBEsol saddle search, in the DFT code (127 atoms): 1,085 s on 32 vCPUs (Intel Xeon).", "PBEsol saddle search and search for lower states, in the DFT code (127 atoms): 726 s on 32 vCPUs (Intel Xeon).", "PBEsol saddle searches and searches for lower states under strain, in the DFT code, 3 runs (127 atoms): 1,199 to 3,124 s each on 32 vCPUs (AMD EPYC).", "PBEsol saddle searches and searches for lower states under strain, in the DFT code, in which at least one calculation stopped for want of memory, 2 runs (127 atoms): 652 to 838 s each on 32 vCPUs (AMD EPYC, Intel Xeon).", "r²SCAN relaxation and search for lower states of the perfect supercell, in the DFT code (128 atoms): 108 s on 32 vCPUs (Intel Xeon).", "r²SCAN relaxation and search for lower states, in the DFT code (127 atoms): 1,350 s on 32 vCPUs (AMD EPYC).", "r²SCAN saddle search and search for lower states, in the DFT code (127 atoms): 2,054 s on 32 vCPUs (AMD EPYC 9755).", "RPBE relaxation and search for lower states of the perfect supercell, in the DFT code (128 atoms): 79 s on 32 vCPUs (AMD EPYC).", "RPBE relaxation and search for lower states, in the DFT code (127 atoms): 445 s on 32 vCPUs (AMD EPYC).", "RPBE saddle search and search for lower states, in the DFT code (127 atoms): 1,799 s on 32 vCPUs (Intel Xeon)."]}